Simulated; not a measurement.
{"formula": "C8H10FeN4O6S2", "space_group": "P-1", "property": "electric field gradients and quadrupole couplings", "method": {"name": "r²SCAN+rVV10", "program": "dft", "known_error": "In our tests on 74 crystals, none a known magnet or with a U, 83 quadrupole couplings lay typically 10% from the measured ones, but small ones can be far off, and in four salts with nearly degenerate d orbitals Fe's Mössbauer splittings were mostly 1.6 to 3 times too large."}, "notes": ["The gradients are for atoms at rest. Vzz is the tensor's principal value of largest size. A coupling is the size of eQVzz/h, for the isotope's tabulated quadrupole moment Q (Stone, IAEA, INDC(NDS)-0833, 2021). A site's number counts its element's sites in the structure's order.", "The gradients are those of the magnetic state, whose order, uneven filling of the orbitals or slight distortion can give a site a gradient or an asymmetry that the structure's symmetry forbids. Where it makes a site's atoms differ, the largest is given. An NQR line leaves out the hyperfine field of that order, which would split it.", "Our tests had no ²H, and no ¹⁴N in a molecule. Where water or a CH₃, NH₃ or NH₄ group turns, a measured coupling is an average, and can be far smaller.", "The remaining notes are on the crystal's structure and ground state.", "Without a U, the gap in r²SCAN+rVV10 of a compound with moments on an open d shell can be several times too narrow.", "r²SCAN+rVV10 can choose the wrong magnetic order, or give one to a crystal that really has none."], "caution": "Some of these results are doubtful; see the notes after them.", "structure": {"cell": {"a": 6.852, "b": 6.97, "c": 7.223, "alpha": 90.99, "beta": 103.71, "gamma": 114.4}, "sites": [["Fe", "1a", 0, 0, 0], ["C", "2i", 0.1065, 0.7983, 0.651], ["C", "2i", 0.1811, 0.6512, 0.7272], ["C", "2i", 0.2654, 0.8007, 0.3845], ["C", "2i", 0.3113, 0.5915, 0.6394], ["O", "2i", 0.0015, 0.1223, 0.2788], ["O", "2i", 0.2414, 0.291, 0.9895], ["O", "2i", 0.4011, 0.4692, 0.7033], ["N", "2i", 0.1507, 0.864, 0.4793], ["N", "2i", 0.3488, 0.6699, 0.4702], ["H", "2i", 0.0914, 0.9684, 0.4143], ["H", "2i", 0.1491, 0.5932, 0.8594], ["H", "2i", 0.2988, 0.3416, 0.8771], ["H", "2i", 0.3606, 0.3705, 0.105], ["H", "2i", 0.442, 0.6208, 0.4046], ["S", "2i", 0.3055, 0.8812, 0.1722]], "relaxed_in": "r²SCAN+rVV10", "starting_structure": "a measured one from the Crystallography Open Database"}, "values": {"sites": {"Fe": {"Vzz_1e21_V_per_m2": 13.8, "asymmetry": 0.05}, "C1": {"Vzz_1e21_V_per_m2": -3.05, "asymmetry": 0.76}, "C2": {"Vzz_1e21_V_per_m2": -0.53, "asymmetry": 0.49}, "C3": {"Vzz_1e21_V_per_m2": 2.39, "asymmetry": 0.76}, "C4": {"Vzz_1e21_V_per_m2": -3.05, "asymmetry": 0.78}, "O1": {"Vzz_1e21_V_per_m2": 12.5, "asymmetry": 0.85, "isotope": "17O", "quadrupole_coupling_size_MHz": 7.76, "highest_NQR_line_MHz": 2.1}, "O2": {"Vzz_1e21_V_per_m2": -14.1, "asymmetry": 0.61, "isotope": "17O", "quadrupole_coupling_size_MHz": 8.76, "highest_NQR_line_MHz": 2.47}, "O3": {"Vzz_1e21_V_per_m2": 12.2, "asymmetry": 0.89, "isotope": "17O", "quadrupole_coupling_size_MHz": 7.53, "highest_NQR_line_MHz": 2.03}, "N1": {"Vzz_1e21_V_per_m2": -5.1, "asymmetry": 0.74, "Vzz_axis": "at 89° to the line to its nearest atom, an H", "isotope": "14N", "quadrupole_coupling_size_MHz": 2.52, "highest_NQR_line_MHz": 2.36}, "N2": {"Vzz_1e21_V_per_m2": -5.49, "asymmetry": 0.6, "Vzz_axis": "at 89° to the line to its nearest atom, an H", "isotope": "14N", "quadrupole_coupling_size_MHz": 2.71, "highest_NQR_line_MHz": 2.44}, "H1": {"Vzz_1e21_V_per_m2": 2.34, "asymmetry": 0.25, "isotope": "2H", "quadrupole_coupling_size_MHz": 0.162, "highest_NQR_line_MHz": 0.132}, "H2": {"Vzz_1e21_V_per_m2": 2.89, "asymmetry": 0.11, "isotope": "2H", "quadrupole_coupling_size_MHz": 0.2, "highest_NQR_line_MHz": 0.155}, "H3": {"Vzz_1e21_V_per_m2": 2.94, "asymmetry": 0.16, "isotope": "2H", "quadrupole_coupling_size_MHz": 0.203, "highest_NQR_line_MHz": 0.16}, "H4": {"Vzz_1e21_V_per_m2": 3.52, "asymmetry": 0.13, "isotope": "2H", "quadrupole_coupling_size_MHz": 0.243, "highest_NQR_line_MHz": 0.191}, "H5": {"Vzz_1e21_V_per_m2": 2.59, "asymmetry": 0.2, "isotope": "2H", "quadrupole_coupling_size_MHz": 0.179, "highest_NQR_line_MHz": 0.143}, "S": {"Vzz_1e21_V_per_m2": 20.9, "asymmetry": 0.46, "isotope": "33S", "quadrupole_coupling_size_MHz": 35.0, "highest_NQR_line_MHz": 18.1}}}, "ground_state": {"method": "r²SCAN+rVV10", "program": "dft", "energy_above_hull_meV_per_atom": 129, "magnetic_order": "ferromagnetic", "kind_of_order_is_decided_in_this_method": false}, "notes_on_the_results": {"notes": ["By Löwdin's projections, N1's p orbital along the axis of Vzz holds 1.52 electrons, and the two across it 1.26 each on average; N2's p orbital along the axis of Vzz holds 1.52 electrons, and the two across it 1.25 each on average. These counts move charge from anions to cations, so they compare only between sites with like neighbours, and to about 0.03 electron. In our tests such counts followed large changes of a gradient, but not always those of about 10%.", "Where the asymmetry is near 1, Vzz's sign and axis say little.", "The remaining notes are on the crystal's structure and ground state.", "The magnetic order is undecided, since the lowest states are too close to rank with confidence."]}, "run_times": {"this_property": ["r²SCAN+rVV10 single point with electric field gradients (31 atoms, 144 k-points, spin-polarised): 60 s on 16 vCPUs (AMD EPYC).", "r²SCAN+rVV10 single point (31 atoms, 144 k-points, spin-polarised): 78 s on 16 vCPUs (AMD EPYC).", "Together these used 37 vCPU-minutes."]}}